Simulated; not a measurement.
{"formula": "MgSc2S4", "space_group": "Pnma", "property": "Bader charges", "method": {"name": "r²SCAN, with Bader's analysis of the density", "program": "our DFT code", "known_error": "In our tests on over 100 crystals, our DFT code's and VASP's mean charges of an element differed by 0.01 e in the median, and by about 0.3 e at most, in perchlorates, where our DFT code's match a calculation with all the electrons."}, "notes": ["A Bader charge is not an oxidation state: in a salt it's usually smaller, and in an alloy it also counts how the atoms share the space.", "Our own script averages the atoms' charges, and gives any maximum of the density on a bond between two like atoms of a non-metal or metalloid to those atoms.", "The remaining notes are on the crystal's structure and ground state.", "The gap in r²SCAN is typically 20 to 30% too narrow, by our tests."], "values": {"mean_charges_e": {"Mg": 1.68, "Sc": 1.91, "S": -1.37}, "mean_basin_volumes_Å3": {"Mg": 6.2, "Sc": 10.3, "S": 30.6}}, "structure": {"cell": {"a": 12.757, "b": 7.43, "c": 6.304}, "sites": [["Mg", "4c", 0.0973, 0.25, 0.4222], ["Sc", "4a", 0, 0, 0], ["Sc", "4c", 0.2654, 0.25, 0.9966], ["S", "4c", 0.089, 0.25, 0.7976], ["S", "4c", 0.4249, 0.25, 0.2494], ["S", "8d", 0.1715, 0.5015, 0.2277]], "relaxed_in": "r²SCAN", "starting_structure": "a calculated one from the Alexandria database"}, "ground_state": {"method": "r²SCAN", "program": "our DFT code", "energy_above_hull_meV_per_atom": 65, "magnetic_order": "none"}, "notes_on_the_results": {"notes": ["The remaining notes are on the crystal's structure and ground state.", "The crystal lies 65 meV per atom above another structure of this formula, a measured one (COD 1536490) in space group Fd-3m."]}, "run_times": {"this_property": ["Our DFT code, r²SCAN single point with Bader charges (28 atoms, 90 k-points): 30 s on 16 vCPUs (Intel Xeon)."]}}